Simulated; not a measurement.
{"formula": "BaZn(BO3)F", "space_group": "P-6", "property": "point defect", "of": {"defect": "Ho on Ba's site"}, "method": {"name": "r²SCAN supercell at one k-point, searched from several starting structures in PBEsol, corrected for its size, and set against HSE06's band edges, with the 4f electrons of Ho held in the core, as many as Ho³⁺ has", "program": "VASP 6.6.1, with our DFT code for the band edges and the permittivity, and pydefect 0.10.1 for the correction", "known_error": "This sort of defect wasn't checked systematically, but donors' levels deeper than 0.1 eV were 0.4 eV from measured ones on average, and anion vacancies' 0.6 eV; any level at which the 4f shell of Ho gains or loses an electron is missing, and so is any charge that needs one; formation energies were 0.5 eV off for Schottky and Frenkel pairs, nearly all in halides, and a like calculation of neutral oxygen vacancies was 0.8 eV off."}, "notes": ["Charges from +1 to −1 were calculated, in a supercell of 56 atoms whose images lie 10.0 Å apart. There, at one mean-value k-point, away from Γ, VASP relaxed twelve defect structures with PBEsol, and then, with r²SCAN, the best at each charge that the defect held. A relaxation stops, often at its first step in the second functional, once it is predicted to gain under 4 meV more in the first or 8 meV in the second, and that gain is counted. One that runs out of steps may have up to 50 meV left. The size correction (after Kumagai and Oba) uses a static permittivity of 8.9 to 11.7 by axis.", "The 4f electrons of Ho are held in the core, so any band edge, level or trapping that they would bring is left out.", "This Ho has its usual valence at a charge of +1, so at −1 the last electrons may be trapped on the host's atoms beside it. Only the nearest neighbours are listed, so longer bonds may be left out. HSE06 often makes so wide a gap too narrow, by a few tenths of an eV or, in the widest, by over 2 eV, so levels may lie further from one edge or both than is given, and one just inside the true gap may be missed. The edges' error also passes into the formation energies of charged states, and of those with a shallow or localised carrier.", "The remaining notes are on the crystal's structure and ground state.", "The gap in r²SCAN is typically 20 to 30% too narrow, by our tests."], "structure": {"cell": {"a": 5.062, "c": 4.294}, "sites": [["Ba", "1a", 0, 0, 0], ["Zn", "1d", "1/3", "2/3", 0.5], ["B", "1f", "2/3", "1/3", 0.5], ["O", "3k", 0.3837, 0.074, 0.5], ["F", "1c", "1/3", "2/3", 0]], "relaxed_in": "r²SCAN", "starting_structure": "a measured one from the Crystallography Open Database"}, "values": {"host_band_gap_eV": 5.47, "stable_charges": [1, -1], "transition_levels": [{"charges": "+1/-1", "above_valence_band_eV": 4.51, "below_conduction_band_eV": 0.96}], "formation_energy_with_fermi_level_at_valence_band_top_eV": {"+1": -1.76, "0": 3.52, "-1": 7.25}, "formation_energy_with_fermi_level_in_mid_gap_eV": 0.98, "growth_for_these_energies": {"favours_the_defect": "most", "chemical_potentials_from_elements_at_0_K_eV": {"Ho": -5.43, "Ba": -3.39}, "in_equilibrium_with": ["the phases into which the crystal would decompose, in its place", "elemental Zn", "solid BaF₂ from the Materials Project", "solid ZnO from the Materials Project", "solid Ba₃B₆O₁₁F₂ from the Materials Project", "solid Ba₅Zn₂(BO₃)₄F₂ from the Materials Project", "solid Ba₃Ho(BO₃)₃ from the Materials Project"]}}, "ground_state": {"method": "r²SCAN", "program": "our DFT code", "energy_above_hull_meV_per_atom": 8, "magnetic_order": "none"}, "notes_on_the_results": {"notes": ["Aligned by the mean electrostatic potential, HSE06's valence-band top lies 0.88 eV below r²SCAN's, and its conduction-band bottom 0.38 eV above r²SCAN's, whose gap is 4.21 eV with the supercell's settings. Unless it is said below, a deep level stays put while those edges move, so its depth changes by that edge's shift.", "The level (+1/−1) takes more than one electron at once (negative U), and there the charge 0 lies 0.78 eV higher.", "At a charge of +1, it has 3 F at 2.24 to 2.28 Å and 4 O at 2.39 to 2.43 Å, where Ba had 6 O at 2.79 Å and 3 F at 2.92 Å (of which 2 O are now 3.15 Å away), and 2 F atoms have moved 0.8 to 1.1 Å towards the defect's site. At a charge of −1, it has 2 F at 2.25 to 2.36 Å and 6 O at 2.46 to 2.62 Å, where Ba had 6 O at 2.79 Å and 3 F at 2.92 Å (of which 1 F is now 3.85 Å away), and lies 0.4 Å off the site, and one F atom has moved 2.9 Å off its site.", "These energies put the crystal 8 meV per atom above its competing phases of other formulas, which is within the functional's error, so it is taken as level with them, which narrows the chemical potentials' range or fixes them.", "F₂ and O₂ are taken as no richer than at 1000 K and 1 bar, and all else is at 0 K. With the Fermi level less than 1.76 eV above the valence-band top its energy is below zero, so it would form until it had pushed the Fermi level back."]}, "run_times": {"this_property": ["Our DFT code, r²SCAN single point (7 atoms, 150 k-points): 5 s on 4 vCPUs (Intel Xeon 6975P-C).", "Our DFT code, HSE06 single point with band energies (7 atoms, 80 k-points, bands at 3 k-points): 20 s on 16 vCPUs (AMD EPYC).", "Our DFT code, r²SCAN single point with band energies (7 atoms, 252 k-points, bands at 4 k-points): 7 s on 4 vCPUs (AMD EPYC).", "Our DFT code, r²SCAN DFPT Γ-point phonons, permittivity and Born charges with their ground state (7 atoms, 150 k-points, further k-points of its own for the field's response): 10 s on 16 vCPUs (AMD EPYC).", "pydefect, finite-size charge corrections, 12 runs: 2 to 4 s each on 4 vCPUs (AMD EPYC), summing to 35 s.", "Its runs, timed or not, include those on the perfect crystal, and any on an element, but not those behind its hull of competing phases."]}}